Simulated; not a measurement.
{"formula": "HgCl", "space_group": "I4/mmm", "property": "the optical frequencies, with the atoms that move in each", "method": {"name": "lattice dynamics at Γ, starting from the crystal as relaxed in vdW-DF3-opt2", "program": "VASP 6.6.1", "run_in": "vdW-DF3-opt2", "as_run": ["VASP calculated the vibrations at Γ from displacements in vdW-DF3-opt2, for the relaxed crystal."], "in_general": "The harmonic frequencies at the zone centre of the primitive cell are calculated in the ground state's own method and magnetic order, for a metal or an insulator. They leave out the longitudinal shift, anharmonicity and the rest of the zone, so they can't show that a crystal is stable. Against 15 or more crystals' measurements, r²SCAN's and HSE06's highest frequency was typically 2 or 3% off, more if soft. Our DFT code gives the force constants, or VASP the forces on displaced atoms, from which our own scripts take them. The scripts impose the crystal's symmetry and the acoustic sum rule, and find the modes."}, "notes": ["VASP calculated the vibrations at Γ from displacements in vdW-DF3-opt2, for the relaxed crystal."], "values": {"lowest_optical_vibration_at_Γ_in_cm⁻¹": 40, "highest_vibration_at_Γ_without_the_longitudinal_shift_in_cm⁻¹": 258}, "structure": {"cell": {"a": 4.46, "c": 11.015}, "sites": [["Hg", "4e", 0, 0, 0.1171], ["Cl", "4e", 0, 0, 0.3406]], "relaxed_in": "vdW-DF3-opt2", "starting_structure": "a measured one from the Crystallography Open Database"}, "notes_on_the_results": {"notes": ["Optical vibrations at Γ in cm⁻¹, each with the element that has the largest share of its kinetic energy: 40 (×2, 99% Hg), 73 (×2, 85% Cl), 133 (×2, 99% Cl), 152 (70% Hg), 217 (85% Cl), 258 (70% Cl). In a polar crystal these are the transverse frequencies.", "Each element's frequency in cm⁻¹, if one of its atoms moved in every primitive cell, all in step, with the other atoms held, as a root mean square over sites and directions: Hg 90 and Cl 151. The root mean square of all the frequencies at Γ, with the three acoustic ones as zero, is 124 cm⁻¹."]}, "run_times": {"this_calculation": ["VASP, vdW-DF3-opt2 forces in one displaced cell for Γ phonons, 6 runs (4 atoms, 147 k-points): 31 to 61 s each on 16 vCPUs, summing to 4.0 min."]}}